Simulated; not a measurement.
{"formula": "Na4ScSbO6", "space_group": "C2", "property": "refractive index and optical absorption", "method": {"name": "r²SCAN by independent particles, moved to HSE06's gap, without excitons, local fields, phonons or spin–orbit coupling", "program": "dft", "known_error": "In our tests on 54 crystals with direct gaps over 1.2 eV, it missed the refractive index measured below the gap by 3% on average, while Abbe numbers were about a quarter too high, and absorption near the edge was often only half the measured."}, "notes": ["The remaining notes are on the crystal's structure and ground state.", "The gap in r²SCAN is typically 20 to 30% too narrow, by our tests."], "structure": {"cell": {"a": 5.516, "b": 9.53, "c": 5.729, "beta": 109.2}, "sites": [["Na", "2a", 0, 0, 0], ["Na", "2a", 0, 0.3165, 0], ["Na", "2a", 0, 0.657, 0], ["Na", "2b", 0, 0.1584, 0.5], ["Sc", "2b", 0, 0.8258, 0.5], ["Sb", "2b", 0, 0.491, 0.5], ["O", "4c", 0.2008, 0.6503, 0.7102], ["O", "4c", 0.2313, 0.4771, 0.2928], ["O", "4c", 0.2444, 0.3474, 0.7105]], "relaxed_in": "r²SCAN", "starting_structure": "a guess, made by putting other elements into another crystal's structure, and relaxing or resizing it with learned potentials"}, "values": {"refractive_index_at_long_wavelengths": 1.76, "electronic_permittivity": 3.12, "refractive_index_at_589_nm": 1.79, "refractive_index_at_589_nm_by_polarisation": {"perpendicular to the ab plane": 1.75, "along b": 1.81, "along a": 1.82}, "birefringence_at_long_wavelengths": 0.057, "birefringence_at_589_nm": 0.063, "abbe_number": 38, "onset_of_direct_absorption_at_1_per_μm_eV": 5.01, "onset_above_band_gap_eV": 0.16, "onset_of_direct_absorption_at_10_per_μm_eV": 5.57, "direct_absorption_at_589_nm_per_μm": 0, "efficiency_of_an_ideal_solar_cell_0.5_μm_thick_by_direct_absorption_percent": 0.0}, "ground_state": {"method": "r²SCAN", "program": "dft", "energy_above_hull_meV_per_atom": 0, "magnetic_order": "none"}, "notes_on_the_results": {"notes": ["Every transition is moved up by 1.05 eV, which makes the least direct gap 4.96 eV, as in HSE06. The band gap in HSE06 is 4.85 eV, and without phonons nothing is absorbed between the two.", "The transition across r²SCAN's least direct gap, at Γ, is allowed: its Kane energy 2|p|²/m is 2.13 eV, as a mean over polarisations. That is summed over the 2 transitions within about 0.03 eV of the lowest. Another strong transition lies only 0.08 eV higher, and isn't counted.", "The polarisations' onsets lie close together: their spread, from where one reaches 1 per μm to where all do, is 0.06 eV.", "Up to 12 eV, the mean ε₂, smoothed by 0.1 eV, has peaks of 2.1 at 6.4 eV, 2.8 at 7.5 eV and 6.7 at 9.7 eV.", "The onsets share the error of HSE06's gap. In our tests on crystals other than halides to which it gave 4 to 6 eV, HSE06 missed 14 measured band gaps by 0.4 eV on average, nearly always too narrow, and 28 edges of absorption by as much, either way."]}, "run_times": {"this_property": ["HSE06 single point with band energies (12 atoms, 36 k-points, bands at 4 k-points): 9 s on 16 vCPUs (AMD EPYC).", "r²SCAN single point with independent-particle optics (12 atoms, 5×5×5 k-mesh, 87 bands, k·p interpolation between the k-points): 64 s on 4 vCPUs (Intel Xeon).", "r²SCAN single point with independent-particle optics (12 atoms, 5×5×5 k-mesh, 1 k-point for the optics, 25 empty bands): 21 s on 4 vCPUs (Intel Xeon).", "Together these used 8.1 vCPU-minutes."]}}